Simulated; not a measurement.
{"material": "amorphous Ga₀.₆Ba₀.₄O₁.₃ on GaN", "family": "amorphous insulators on GaN and silicon carbide", "design": {"channel": "GaN", "host": "Ga", "guest": "Ba", "share": 0.4, "nitrogen": 0}, "what": "one cell of amorphous Ga₀.₆Ba₀.₄O₁.₃", "formula": "Ba19Ga28O61", "method": "Quenched from the melt with the learned potential PET-MAD, which also gave the vibrations, and relaxed with its cell in r²SCAN (our DFT code). The gap with vibrations is from one snapshot, so its difference from the gap at rest is noisy. A gap is at Γ. It passes over one filled level for every 20 anions, and up to as many empty ones that are spread over fewer than ten atoms. The optical permittivity is from r²SCAN in VASP.", "check_against_measurements": {"summary": "Barriers for holes were compared with 18 photoemission values from three groups, mostly of simple oxides on GaN. A change of insulator within one group's values was 0.63 eV off, against 1.03 eV for predicting no change, but among the metal oxides alone it was hardly better than predicting no change. Barriers for electrons failed the same check (1.6 eV off, no better than no change), and oxynitrides, the interface's own dipole and the other properties are unchecked.", "properties": {"barrier for holes": {"bar": "missed, with an error in a change of 0.63 eV, where 0.5 was allowed and predicting no change gives 1.03", "least_change_taken_as_resolved": "0.65 eV"}}, "failed": {"barrier for electrons": "an error in a change of 1.63 eV, against a bar of 0.50 and 1.60 for predicting no change"}}, "known_limit": "Against 12 measured cases on GaN and SiC, ten of this method's conduction edges were within about 0.8 eV, as often high as low. MgO's was about 3 eV too low, and that of an oxide of Al and Ti 1.5 eV too high. So a change in the barrier for electrons between insulators was no better than predicting none.", "caveats": ["By our own rule, a cell is partly crystallised if its cations' strongest Bragg peak is over half a perfect crystal's. Glassy ones have 0.15 to 0.4 of it, and some lie between.", "The hybrid's gaps of these glasses can miss those of real films by about 2 eV either way. Silica's is 9.9 eV against a measured 8.9 (Afanas'ev and Stesmans, 2000), and MgO's barriers on GaN are 2.3 eV for holes and 0.1 for electrons, against a measured 1.2 and 2.8 (Supardan and colleagues, 2019)."], "quench_ps": 13.8, "partly_crystallised": false, "density_g_cm3": 4.731, "optical_permittivity_zz": 3.069, "gap_ev": {"r2scan": 2.855, "hse06": 3.882, "dielectric_dependent_pbe0": 5.307, "dielectric_dependent_pbe0_with_vibrations": 5.155}, "cations": {"Ba": {"anions_around": 5.789, "median_bond_angstrom": 2.722}, "Ga": {"anions_around": 4.107, "median_bond_angstrom": 1.855}}, "largest_force_left_ev_angstrom": 0.046, "structure_from_learned_potential": {"lattice_angstrom": [[12.418, 0.0, 0.0], [0.0, 12.418, 0.0], [0.0, 0.0, 12.418]], "sites_fractional": [["O", 0.0337, 0.916, 0.5261], ["O", 0.8019, 0.3289, 0.2089], ["Ba", 0.895, 0.53, 0.953], ["O", 0.9309, 0.4394, 0.5528], ["O", 0.6565, 0.7129, 0.7562], ["Ga", 0.6287, 0.1089, 0.5242], ["O", 0.2693, 0.0332, 0.7472], ["Ga", 0.6799, 0.6287, 0.4055], ["O", 0.8155, 0.1202, 0.0517], ["Ba", 0.154, 0.8698, 0.8601], ["O", 0.3578, 0.8314, 0.9338], ["Ga", 0.7103, 0.8492, 0.4277], ["O", 0.2646, 0.9813, 0.4639], ["Ga", 0.5957, 0.5826, 0.8042], ["O", 0.1589, 0.1443, 0.9358], ["Ga", 0.4409, 0.5478, 0.4043], ["O", 0.0459, 0.7588, 0.7221], ["Ga", 0.0147, 0.3475, 0.4667], ["Ga", 0.9248, 0.8194, 0.5088], ["O", 0.4567, 0.7168, 0.1198], ["O", 0.6253, 0.2007, 0.1386], ["O", 0.9721, 0.3793, 0.3234], ["Ga", 0.9373, 0.2613, 0.2334], ["Ba", 0.9027, 0.0739, 0.4797], ["Ga", 0.3553, 0.1155, 0.244], ["Ba", 0.8567, 0.8402, 0.7901], ["O", 0.1149, 0.762, 0.0488], ["O", 0.1641, 0.5626, 0.3843], ["Ga", 0.6669, 0.361, 0.8814], ["O", 0.5813, 0.2396, 0.4782], ["Ga", 0.6948, 0.7222, 0.6198], ["Ga", 0.7495, 0.2543, 0.0851], ["Ga", 0.2727, 0.1869, 0.0395], ["Ba", 0.719, 0.3795, 0.5865], ["Ba", 0.6731, 0.6998, 0.0833], ["O", 0.1617, 0.3658, 0.4812], ["O", 0.1586, 0.5541, 0.6319], ["O", 0.7873, 0.3239, 0.963], ["O", 0.3628, 0.476, 0.5033], ["Ba", 0.442, 0.8912, 0.4338], ["O", 0.5808, 0.0897, 0.9435], ["O", 0.3315, 0.2185, 0.3458], ["Ga", 0.1758, 0.6302, 0.0639], ["Ba", 0.2972, 0.8731, 0.1437], ["O", 0.3745, 0.1748, 0.9237], ["O", 0.0227, 0.2682, 0.1144], ["O", 0.8552, 0.7316, 0.9712], ["Ba", 0.4556, 0.978, 0.8184], ["Ba", 0.3762, 0.4234, 0.9054], ["O", 0.6588, 0.2782, 0.757], ["Ba", 0.2277, 0.1593, 0.5339], ["O", 0.7535, 0.602, 0.5524], ["O", 0.2378, 0.334, 0.0511], ["Ba", 0.0393, 0.0429, 0.1277], ["O", 0.965, 0.9527, 0.9374], ["O", 0.7116, 0.4988, 0.8483], ["O", 0.417, 0.4926, 0.2615], ["O", 0.7277, 0.909, 0.0174], ["Ga", 0.2169, 0.5014, 0.5071], ["Ga", 0.7189, 0.0441, 0.9595], ["O", 0.5196, 0.4825, 0.7281], ["Ga", 0.4064, 0.6996, 0.9724], ["O", 0.2093, 0.7489, 0.5166], ["O", 0.4092, 0.2077, 0.1292], ["Ga", 0.6855, 0.1349, 0.7288], ["O", 0.9168, 0.1282, 0.2827], ["Ga", 0.1619, 0.8824, 0.4599], ["Ba", 0.7389, 0.0079, 0.2203], ["O", 0.4269, 0.9899, 0.2616], ["Ga", 0.5162, 0.1986, 0.0228], ["Ga", 0.89, 0.568, 0.4995], ["O", 0.0154, 0.2238, 0.5442], ["O", 0.6846, 0.745, 0.3117], ["Ga", 0.2246, 0.6925, 0.3602], ["O", 0.0869, 0.5116, 0.0861], ["Ba", 0.4498, 0.3279, 0.6337], ["Ba", 0.2196, 0.3891, 0.2623], ["O", 0.5246, 0.6248, 0.9277], ["Ba", 0.9465, 0.1766, 0.8953], ["O", 0.983, 0.6816, 0.5061], ["Ba", 0.9781, 0.7185, 0.228], ["O", 0.1561, 0.8201, 0.321], ["O", 0.584, 0.5189, 0.4172], ["O", 0.5647, 0.0737, 0.6578], ["O", 0.7567, 0.1522, 0.5957], ["Ga", 0.8513, 0.4655, 0.2516], ["O", 0.3834, 0.684, 0.3601], ["O", 0.5487, 0.3352, 0.9665], ["Ga", 0.2589, 0.1574, 0.8219], ["O", 0.6113, 0.7573, 0.5035], ["O", 0.0338, 0.3743, 0.8975], ["O", 0.771, 0.0555, 0.8188], ["O", 0.8534, 0.867, 0.3882], ["Ga", 0.3881, 0.6268, 0.2091], ["O", 0.2397, 0.0843, 0.1479], ["O", 0.2964, 0.5982, 0.9833], ["Ba", 0.0879, 0.3787, 0.7077], ["O", 0.8379, 0.5625, 0.1479], ["O", 0.7985, 0.8302, 0.5902], ["Ba", 0.5296, 0.3081, 0.2897], ["O", 0.905, 0.8903, 0.1651], ["O", 0.2429, 0.6511, 0.2018], ["O", 0.6525, 0.9903, 0.4306], ["Ga", 0.0964, 0.3717, 0.0292], ["O", 0.8161, 0.5478, 0.37], ["Ga", 0.1076, 0.6912, 0.6113], ["Ga", 0.8787, 0.8667, 0.0243], ["O", 0.2675, 0.278, 0.7327]]}, "structure_after_r2scan": {"lattice_angstrom": [[12.477, 0.018, 0.392], [0.018, 12.195, -0.119], [0.392, -0.119, 12.788]], "sites_fractional": [["O", 0.0277, 0.9194, 0.5246], ["O", 0.8017, 0.3329, 0.2198], ["Ba", 0.9061, 0.5334, 0.9614], ["O", 0.9222, 0.4361, 0.5484], ["O", 0.6488, 0.7113, 0.7555], ["Ga", 0.625, 0.11, 0.5388], ["O", 0.272, 0.0103, 0.7611], ["Ga", 0.6784, 0.6345, 0.4112], ["O", 0.8073, 0.1274, 0.0471], ["Ba", 0.1599, 0.8621, 0.8643], ["O", 0.3656, 0.828, 0.9406], ["Ga", 0.7064, 0.8537, 0.4228], ["O", 0.266, 0.9762, 0.4571], ["Ga", 0.6039, 0.5754, 0.8041], ["O", 0.1547, 0.1379, 0.9354], ["Ga", 0.4376, 0.5556, 0.3938], ["O", 0.05, 0.7567, 0.7289], ["Ga", 0.0108, 0.3469, 0.4595], ["Ga", 0.9199, 0.8189, 0.5197], ["O", 0.4581, 0.7129, 0.116], ["O", 0.6258, 0.2163, 0.1509], ["O", 0.9742, 0.3809, 0.3207], ["Ga", 0.9374, 0.2632, 0.2318], ["Ba", 0.8964, 0.0702, 0.4628], ["Ga", 0.3562, 0.1218, 0.2236], ["Ba", 0.8594, 0.8299, 0.7981], ["O", 0.1208, 0.7665, 0.061], ["O", 0.1593, 0.5604, 0.381], ["Ga", 0.6921, 0.362, 0.8901], ["O", 0.5596, 0.2353, 0.4996], ["Ga", 0.6934, 0.7308, 0.6229], ["Ga", 0.7546, 0.2661, 0.0957], ["Ga", 0.2735, 0.1846, 0.024], ["Ba", 0.7144, 0.3813, 0.6167], ["Ba", 0.6744, 0.6983, 0.0944], ["O", 0.1567, 0.3654, 0.4731], ["O", 0.1548, 0.5493, 0.6269], ["O", 0.7974, 0.3476, 0.9853], ["O", 0.3577, 0.4831, 0.4928], ["Ba", 0.4437, 0.895, 0.4119], ["O", 0.5809, 0.0885, 0.9578], ["O", 0.328, 0.2229, 0.3293], ["Ga", 0.1778, 0.6298, 0.0675], ["Ba", 0.2987, 0.8721, 0.1417], ["O", 0.3649, 0.1824, 0.9003], ["O", 0.0158, 0.2691, 0.1072], ["O", 0.8528, 0.7302, 0.9775], ["Ba", 0.4586, 0.9825, 0.8287], ["Ba", 0.3906, 0.4148, 0.915], ["O", 0.7272, 0.2653, 0.781], ["Ba", 0.2209, 0.1625, 0.5135], ["O", 0.7437, 0.6021, 0.5529], ["O", 0.2351, 0.3328, 0.0466], ["Ba", 0.041, 0.0413, 0.117], ["O", 0.9647, 0.9512, 0.9416], ["O", 0.7267, 0.497, 0.8349], ["O", 0.4185, 0.4897, 0.2585], ["O", 0.725, 0.9109, 0.0257], ["Ga", 0.2102, 0.5024, 0.4981], ["Ga", 0.7188, 0.042, 0.9597], ["O", 0.5335, 0.4681, 0.7298], ["Ga", 0.4139, 0.6945, 0.9731], ["O", 0.2015, 0.7453, 0.5109], ["O", 0.4068, 0.2151, 0.1118], ["Ga", 0.7059, 0.1252, 0.7301], ["O", 0.9128, 0.1266, 0.2724], ["Ga", 0.1583, 0.8814, 0.4601], ["Ba", 0.7266, 0.0174, 0.2153], ["O", 0.4339, 0.9994, 0.2463], ["Ga", 0.5352, 0.2073, 0.0367], ["Ga", 0.8829, 0.5676, 0.5005], ["O", 0.0126, 0.2161, 0.5231], ["O", 0.6742, 0.7513, 0.314], ["Ga", 0.2187, 0.6918, 0.3553], ["O", 0.0848, 0.5123, 0.0827], ["Ba", 0.4236, 0.3448, 0.627], ["Ba", 0.217, 0.3909, 0.2509], ["O", 0.5281, 0.6085, 0.9286], ["Ba", 0.9471, 0.1758, 0.8968], ["O", 0.9775, 0.6787, 0.5219], ["Ba", 0.9718, 0.7279, 0.2347], ["O", 0.1523, 0.821, 0.3224], ["O", 0.579, 0.5267, 0.4062], ["O", 0.5788, 0.0719, 0.6759], ["O", 0.7565, 0.1553, 0.5908], ["Ga", 0.8539, 0.4718, 0.2555], ["O", 0.3777, 0.6891, 0.3491], ["O", 0.5661, 0.3359, 0.9662], ["Ga", 0.2505, 0.1479, 0.8131], ["O", 0.6158, 0.765, 0.5095], ["O", 0.0426, 0.3723, 0.8946], ["O", 0.7749, 0.0384, 0.8211], ["O", 0.8529, 0.8504, 0.3993], ["Ga", 0.3871, 0.6226, 0.2038], ["O", 0.2433, 0.0843, 0.1355], ["O", 0.3003, 0.5949, 0.9854], ["Ba", 0.0752, 0.3746, 0.7012], ["O", 0.8392, 0.5676, 0.1549], ["O", 0.8011, 0.8357, 0.6106], ["Ba", 0.5239, 0.3074, 0.3118], ["O", 0.8931, 0.894, 0.1658], ["O", 0.2421, 0.6419, 0.2005], ["O", 0.6523, 0.9976, 0.4325], ["Ga", 0.0969, 0.3698, 0.0233], ["O", 0.8213, 0.5624, 0.3709], ["Ga", 0.103, 0.6895, 0.6123], ["Ga", 0.8747, 0.8682, 0.0283], ["O", 0.245, 0.2571, 0.7126]]}, "run_times": ["r²SCAN and HSE06 on the channel's crystal in our DFT code (4 atoms): 11 s on 16 vCPUs (Intel Xeon).", "melt, quench and vibrations of the glass with PET-MAD, 6 runs (108 atoms): 1,372 to 1,955 s each on 4 vCPUs (AMD EPYC).", "r²SCAN relaxation of the glass in our DFT code, 6 runs (108 atoms): 368 to 705 s each on 16 vCPUs (Intel Xeon).", "levels of the glass in our DFT code, once with HSE06 and twice with dielectric-dependent PBE0, 6 runs (108 atoms): 578 to 1,204 s each on 16 vCPUs (Intel Xeon).", "melt and quench of the insulator on the channel with PET-MAD, 10 runs (292 atoms): 1,110 to 1,797 s each on 16 vCPUs (AMD EPYC, Intel Xeon).", "r²SCAN relaxation of the stack in our DFT code, 10 runs (382 atoms): 435 to 1,446 s each on 16 vCPUs (Intel Xeon)."]}